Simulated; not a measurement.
{"formula": "Sr2GaN", "space_group": "Pnma", "property": "plasma frequency and Fermi velocity", "method": {"name": "r²SCAN+rVV10", "program": "The DFT code and BoltzTraP2 26.3.1", "known_error": "In our tests on 28 metals, its plasma frequencies missed the measured ones by 13% in the median and were mostly too high, most of all in the magnets Fe and FeSn, at 1.7 and 2.6 times the measured."}, "notes": ["BoltzTraP2 interpolated the bands from 660 irreducible k-points. The sums over the Fermi surface are at 300 K, without spin–orbit coupling. The plasma frequency is Drude's, unscreened. All electrons are taken to have one mean free path λ, which isn't calculated. Correlations that make electrons heavier are left out."], "values": {"plasma_frequency_eV": 1.54, "rms_fermi_velocity_1e5_m_per_s": 2.48, "resistivity_times_mean_free_path_1e-16_ohm_m2": 55.4, "lowest_plasma_frequency_eV": 1.38, "highest_plasma_frequency_eV": 1.69, "resistivity_times_mean_free_path_along_best_axis_1e-16_ohm_m2": 52.0, "resistivity_times_mean_free_path_along_worst_axis_1e-16_ohm_m2": 62.8}, "structure": {"cell": {"a": 7.238, "b": 5.318, "c": 10.036}, "sites": [["Sr", "4c", 0.047, 0.25, 0.2133], ["Sr", "4c", 0.1488, 0.25, 0.5737], ["Ga", "4c", 0.2018, 0.25, 0.914], ["N", "4c", 0.3471, 0.25, 0.0748]], "relaxed_in": "r²SCAN+rVV10", "starting_structure": "a calculated one from the Alexandria database"}, "ground_state": {"method": "r²SCAN+rVV10", "program": "dft", "energy_above_hull_meV_per_atom": 37, "magnetic_order": "none"}, "notes_on_the_results": {"notes": ["The plasma frequency is 1.69 eV along b, 1.53 along c and 1.38 along a, with a root mean square of 1.54. On their own k-mesh, these sums have 0.36 states per eV and atom at the Fermi level.", "The resistivity times λ is 52.0 × 10⁻¹⁶ Ω m² along b, 52.5 along c and 62.8 along a, with a harmonic mean of 55.4."]}, "run_times": {"this_property": ["r²SCAN+rVV10 single point with band energies, 7 runs (16 atoms, 120 k-points): from 12 s (bands at 48 k-points) to 38 s (bands at 660 k-points) on 16 vCPUs (AMD EPYC), summing to 2.9 min.", "BoltzTraP2, band interpolation and Boltzmann transport, 4 runs (16 atoms, 8 bands): from 3 s (48 irreducible k-points) to 5 s (660 irreducible k-points) on 4 vCPUs (AMD EPYC), summing to 14 s.", "Together these used 47 vCPU-minutes."]}}